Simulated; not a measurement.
{"formula": "Mg2ScHf3N6", "space_group": "C2/m", "property": "optical response and colour of a metal", "method": {"name": "r²SCAN", "program": "dft", "known_error": "In our tests on 21 metals, its reflectance near 633 nm missed the measured one by 4 percentage points in the median, but by 19 to 28 in copper, TiN and AuAl₂, and in an earlier test by 38 in VN."}, "notes": ["The spectrum is that of independent particles, without local fields or spin–orbit coupling. The free electrons' damping isn't calculated, but taken as 0.1 eV. The transitions between bands are smeared by 0.1 eV, and their lifetimes, which would smooth peaks and dips, are left out.", "A reflectance is a flat surface's at normal incidence, and the colour is that of its mirror reflection in daylight. They and ε are means over polarisations. The film is free-standing and has that mean ε, and the sunlight is AM1.5G. The sphere is far smaller than the wavelength, and a value for a range is a mean over photon energy. The dip is the lowest clear local minimum from 390 to 750 nm, and its place is only rough.", "The lowest plasmon is taken as the first energy at which ε₁ rises through zero with an ε₂ under 2, or under 5 if that zero is sharp. The strongest peak of energy loss can lie far higher."], "structure": {"cell": {"a": 13.803, "b": 3.178, "c": 6.331, "beta": 103.01}, "sites": [["Mg", "4i", 0.332, 0, 0.6636], ["Sc", "2a", 0, 0, 0], ["Hf", "2c", 0, 0, 0.5], ["Hf", "4i", 0.3316, 0, 0.1698], ["N", "4i", 0.1647, 0, 0.5888], ["N", "4i", 0.1682, 0, 0.0768], ["N", "4i", 0.4981, 0, 0.2529]], "relaxed_in": "r²SCAN", "starting_structure": "a calculated one from the Alexandria database"}, "values": {"unscreened_plasma_energy_of_free_electrons_eV": 4.05, "least_unscreened_plasma_energy_over_polarisations_eV": 3.66, "polarisation_of_plasmon_and_onset": "in the direction in which the crystal conducts best", "lowest_plasmon_eV": 1.56, "interband_onset_eV": 3.03, "width_of_clear_window_above_plasmon_eV": 1.47, "reflectance_percent": {"450 nm": 21, "550 nm": 13, "633 nm": 8, "650 nm": 6}, "permittivity_at_633_nm": {"ε1": 3.1, "ε2": 0.39}, "dip_in_reflectance": {"wavelength_nm": 730, "reflectance_percent": 2}, "interband_ε2": {"0.5 eV": 1.0, "0.75 eV": 0.28, "1 eV": 0.6, "1.25 eV": 1.2, "1.5 eV": 0.51, "2 eV": 0.17, "3 eV": 0.9, "5 eV": 4.2}, "colour_CIELAB": {"L*": 43, "a*": -4, "b*": -17, "C*": 17}, "sunlight_absorbed_by_an_opaque_piece_percent": 61, "daylight_through_a_10_nm_film_percent": 93, "width_of_hyperbolic_range_eV": 0.0, "absorption_of_a_small_sphere_in_water_um2_per_um3": {"400 to 700 nm": 1.4, "700 to 1350 nm": 27}, "mean_interband_ε2_from_800_to_2500_nm": 0.68}, "ground_state": {"method": "r²SCAN", "program": "dft", "energy_above_hull_meV_per_atom": 14, "magnetic_order": "none"}, "notes_on_the_results": {"notes": ["The free electrons' plasma energy is 4.05 eV (4.3 along b, 4.1 at 23° from c and 3.7 at 10° from a). The plasmon is given for light polarised in the direction in which the crystal conducts best. With the transitions between bands, the lowest plasmon lies at 1.56 eV, where that polarisation's ε₁ rises through zero and ε₂, with the free electrons' part, is 0.63.", "Up to 8 eV, the mean ε₂ of the transitions between bands has local peaks of 1.2 at 1.2 eV and 7.5 at 3.8 eV. For light polarised in the direction in which the crystal conducts best, the ε₂ of the transitions between bands first reaches 1 at 3.03 eV. It stays under 1 from the plasmon up to 3.03 eV, which is a clear window of 1.47 eV.", "Between 0.5 and 5 eV, a small sphere of it in water absorbs with its most prominent peak at 1.29 eV, where its cross-section for each volume is 108 μm² per μm³ and ε is −3.6 + 0.93i for the polarisation that absorbs most. The sphere's plasmon needs ε₁ near −3.5 and a small ε₂.", "The remaining notes are on the crystal's structure and ground state.", "The ground state's Fermi level lies about 1.5 eV above a gap of about 0.6 eV, with 1 electron between them for every 12 atoms."]}, "run_times": {"this_property": ["r²SCAN single point with independent-particle optics (12 atoms, 540 k-points, 270-point k-mesh for the optics, 136 bands, k·p interpolation between the k-points): 73 s on 16 vCPUs (AMD EPYC)."]}}